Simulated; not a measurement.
{"title": "Selective deposition: MoCl₅ [molybdenum pentachloride] on a layer of the inhibitor BuSH [butanethiol] on bare amorphous HfO₂", "layer": {"each_molecule_binds_by": "BuSH → C₄H₉S* + H*", "molecules_in_the_full_cell": 1, "molecules_per_nm2": 0.8, "note": "The layer is taken as given here, whether or not it would form and last at a process's temperature."}, "notation": "A star marks what is bound to the surface, and an inhibitor's group is written as its formula in square brackets.", "series": [{"series": "Selective deposition: MoCl₅ [molybdenum pentachloride] on a layer of BuSH [butanethiol] on each surface", "what_changes": "the surface"}, {"series": "Selective deposition: each precursor on a layer of BuSH [butanethiol] on bare amorphous HfO₂", "what_changes": "the precursor"}, {"series": "Selective deposition: MoCl₅ [molybdenum pentachloride] on a layer of each inhibitor on bare amorphous HfO₂", "what_changes": "the inhibitor"}], "method": {"slab": "The slab was cut from a glass that the learned potential PET-MAD-S 1.6 quenched from the melt, and that r²SCAN+rVV10 relaxed to zero stress. Its lower part is held, and carries three split water molecules. That potential placed the water, and annealed the slab, and r²SCAN+rVV10 then chose among several forms. Learned potentials proposed the layer's packing. For this record DFT relaxed all but the 49 held atoms of the slab's 108 (Hf₂₈C₄H₁₆SO₅₉), in a periodic cell of 11.05 by 10.82 Å at 92° (1.19 nm²) that is 30 Å high.", "dft": "Plane-wave PAW DFT, with a cutoff of 540 eV (around which the plane waves fade out), the Γ point alone, Gaussian smearing of 0.01 eV and a dipole correction. Each gas is one molecule in a box, at the same cutoff. Structures were converged on r²SCAN+rVV10's own forces, to 0.05 eV/Å, or at worst 0.1, unless a doubt says otherwise, by our optimiser, in which a learned potential only chooses the next point. Each energy is then a single point with a search for lower electronic states, magnetic ones included. The values in HSE06-D3(BJ), optB88-vdW and rev-vdW-DF2 are such single points on r²SCAN+rVV10's structures, and not those methods' own minima or saddles.", "search": "The structures were proposed by the potential PET-MAD (PET-MAD-S 1.6, learned from r²SCAN without spin), with D3(BJ) added. For binding, the whole precursor was dropped on the layer from up to 32 starts, and the lowest were briefly annealed with the layer. A reaction's own start counts as bound too, unless the potential's way in to it has a hump that would hinder it. A lower start behind such a hump is noted, or listed as a reaction if it binds by over 1.8 eV. Each search's energies count from the lowest, in DFT, of a few forms of the layer alone, among them any lower one that it had itself made. These reactions were searched, unless a note says otherwise: the sort that is fastest on the clean face and up to two others, at the roomiest places that the layer leaves, and the likeliest of a few sorts of attack on the inhibitor. For each, the precursor was lowered into the layer from up to 32 starts, held with its bonds half made, and annealed. The lowest structures were climbed to saddles, or scanned along those bonds. Where the top was low, the precursor was also drawn back out by stages, to look for a higher point on its way in. DFT then converged the best path's top and its products, but didn't follow the path between them. A saddle has a negative curvature in DFT along the reacting bonds, and may have soft unstable motions besides. Where none was reached, the top is a structure that springs held, without the springs' energy, which can lie above or below the true saddle. Where the way in has a top too, the values are for the one whose free energy at 500 K is estimated to be higher, and each rate takes whichever is higher by its own method and temperature. A second learned potential also annealed some of the best structures, and its structure is used where DFT found that clearly lower. A lower pose or path, or another reaction altogether, may exist.", "states": "All of these are r²SCAN+rVV10's, unless a key names another method. An atom's number is its place in the cell, and a bonded neighbour is any atom within about 1.3 times the sum of the covalent radii, which at a saddle can be a mere contact. Energies count from the surface before the step, with any arriving gas far away. Atoms' moments are Hirshfeld's. A slab's gap and edges are those of the whole thin slab at its k-points, surface states and underside included, so they aren't the material's own. The dipole is the whole cell's, and is positive where its positive end is on top. The room above a site is the mean distance to the inhibitors' nearest heavy atom from points 1.5, 3 and 4.5 Å above it, each counted up to 6 Å. Positions are those of the precursor and the atoms that hold it, with the vacuum along +z.", "rates": "Rates are by transition-state theory, from each named method's energies on r²SCAN+rVV10's structures, with a value for each temperature. The spread is the range of the methods' logarithms. rev-vdW-DF2 and optB88-vdW are close kin, so their agreement shows little. Gases are ideal, with their translation, rigid rotation, symmetry number and spin. Vibrations from the clean face are r²SCAN+rVV10's harmonic ones for the same sort of state without the inhibitor, so they leave out any entropy that crowding takes. Estimated vibrations come from a rule of ours, which turns a gas's rigid motions into soft vibrations and is fitted to calculated ones, so their prefactors are only typical ones. On 919 calculated states, most of them outside that fit, it misses the free energy's thermal part by 12% on average (about 13-fold in a rate at 280 °C), and by far more with bulky ligands, so it's shifted to match a like calculated state where there is one. Every site is taken to cover 0.2 nm², to match the calculated one, to ignore its neighbours and to trap each molecule that strikes it while it's empty. Desorption follows from that by detailed balance. “At once” marks a constant over kT/h, about 10¹³ s⁻¹, where this theory fails and no spread is given. A reaction's rate is how fast an unreacted site is converted for good, if that were its only reaction. A product can fall back until its by-product leaves, or until a further step uses it up, which is assumed to take a second. Only the time that a site spends unreacted is counted, so a rate can exceed that step's. The rate includes the wait for a molecule, so it can't exceed the collisions, and methods that all reach that limit may still differ on the barrier. Tunnelling, other conformers and a weakly bound molecule's free gliding are left out, so the spread isn't the whole error. These are single steps on an ideal face, and not rates of growth."}, "known_errors": ["This method's transition states missed our check against measurements: r²SCAN+rVV10 put 18 of 19, mostly of small molecules on silicon and metals, lower against the gas than experiments do, and was off by 0.38 eV on average (76% of their mean size, or 3.7 decades in a rate at 250 °C), and rev-vdW-DF2 by 0.30 eV (59%). A second check judged r²SCAN+rVV10's mean errors by pass marks that we fixed beforehand. Its measurements are mostly of small molecules, and its desorptions mostly of weakly bound ones, near 200 K. The 55 free-energy barriers to desorption from metals were 22% off, mostly too high, which passes, but is no better than guessing one value for all (rev-vdW-DF2 was 30% off, mostly too low, and misses). Without Au and Ag r²SCAN+rVV10's error is 32%, which would miss. The 31 on bare oxides and graphite were 18% off, which passes (rev-vdW-DF2 was 29% off, and misses). The 20 prefactors of desorption were 1.5 decades off, mostly too high, which only just passes, but is no better than guessing one value for all. The 16 free-energy barriers to a first reaction on metals were 26% off, mostly too low, which misses (rev-vdW-DF2 was 26% off, mostly too low, and misses). The 14 free-energy barriers to a layer's decomposition on metals were 51% off, mostly too high, which misses, and is no better than guessing one value for all (rev-vdW-DF2 was 50% off, and misses). The worst was four times too high, in a perfect layer that left its fragments no free site, and 3 more layers gave no value. The 10 chances that a precursor reacts at a collision were 4.2 decades off, too high in 8, which misses, and is no better than guessing one value for all (rev-vdW-DF2 was 4.0 decades off, too high in 8, and misses). About half of those references are our estimates from the dose that saturates a face, whereas the calculation is for its best site. The 12 chances that H₂ or CH₄ reacts at a collision with a metal were 1.6 decades off, too high in 12, which passes (rev-vdW-DF2 was 1.0 decades off, too high in 10, and passes). The 43 full layers' densities were 27% off, which misses. On metals the outcome was right for 42 of 43 molecules that react on heating, and 18 of 27 that leave whole, which misses. Another 5 of its slowest cases hadn't ended. No rate was checked for a precursor of Mo, Ru or Hf, on a native oxide, or for any precursor on a layer.", "The layer is one packing in a small periodic cell, on an ideal slab, and a missing molecule repeats in every cell. A real layer has a range of gaps, and boundaries and dirt, and can spread aside to make room. A co-reactant can also change it, as by hydrolysing a silane's remaining ligands. So these numbers don't say whether a real film grows. No barrier in a layer has been checked against a measurement.", "Forty cases on layers were searched again, from another seed and with twice the effort. In r²SCAN+rVV10, 76 bound states moved by 0.06 eV on average (5% of the binding), and three were lower by 0.2 to 0.9 eV. 126 reactions' tops moved by 0.15 eV (13% of their mean distance from the gas's level): 12 were lower by 0.2 to 1.3 eV, and 14 higher by 0.2 to 1.0. So the fastest rate at 250 °C moved over a hundredfold on 17 of 75 faces. Both searches share their potentials and their rules for sites, and can miss the same path.", "Outside the rates, energies are electronic ones, extrapolated to no smearing, with no zero-point, thermal or entropy terms and no spin–orbit coupling. They hold for this slab and coverage, and the slab's size wasn't varied for this case.", "These are calculated steps on ideal slabs, and no forecast of whether or where a film grows, even where the methods agree. A rule that we built on such steps called 22 of 50 published cases of selective deposition rightly (44%), where always saying “no selectivity” gets 25."], "doubts": ["This is one patch of 1.2 nm² of one glass, whose sites differ from each other and from other patches'."], "on_the_full_layer": {"doubts": ["Some of these results are doubtful; see the notes after them."], "the_layer_alone": {"room_above_the_roomiest_site_Å": 5.4, "gap_eV": {"r²SCAN+rVV10": 3.32, "HSE06-D3(BJ)": 4.17}, "band_edges_from_the_vacuum_eV": {"r²SCAN+rVV10": {"highest_filled": -5.82, "lowest_empty": -2.5}, "HSE06-D3(BJ)": {"highest_filled": -6.29, "lowest_empty": -2.13}}, "dipole_e_Å": -0.25}, "binding": {"value": {"quantity": "adsorption energy of the whole precursor, which is negative where it binds", "eV": {"r²SCAN+rVV10": -2.77, "HSE06-D3(BJ)": -2.94, "optB88-vdW": -2.55, "rev-vdW-DF2": -2.3}, "agreement": "The slab's 4 methods with dispersion agree on the sign, and span 0.64 eV, or 23% of r²SCAN+rVV10's value."}, "held_by": "bonding of its Mo to the face's O and bonding of its Cl to the face's Hf", "shortest_distances_Å": {"its Cl to the face's Hf": 2.56, "its Mo to the face's O": 1.9}, "height_of_its_Mo_above_the_undisturbed_layer's_highest_heavy_atom_Å": 0.0, "bader_charge_of_the_bound_molecule_e": -0.41, "changes_among_the_surface's_own_bonds": "Hf79–O81 parted", "notes": ["HSE06-D3(BJ)'s values are less sure, since the program warned of the bound precursor (dispersion reference change)."]}, "reactions": [{"sort": "scission of its Mo–Cl bond", "equation": "MoCl₅ → MoCl₄* + Cl*"}, {"sort": "an attack at the S that anchors the inhibitor, with a ligand going to the face's Hf", "equation": "[C₄H₉S]* + MoCl₅ → Cl* + [C₄H₉S]MoCl₄", "outcome": "DFT converged a saddle, which in the learned potential leads from the whole precursor to the products. On the way in between the inhibitors, the potential found no hump that lay above both its own top of the reaction and a level 1.1 eV under the gas.", "values": [{"quantity": "energy of the saddle, from the layer and the gas apart", "eV": {"r²SCAN+rVV10": -1.44, "HSE06-D3(BJ)": -1.63, "optB88-vdW": -1.41, "rev-vdW-DF2": -1.18}, "agreement": "The slab's 4 methods with dispersion agree on the sign, and span 0.45 eV, or 31% of r²SCAN+rVV10's value."}, {"quantity": "barrier, from the bound precursor to the saddle", "eV": {"r²SCAN+rVV10": 1.34, "HSE06-D3(BJ)": 1.31, "optB88-vdW": 1.15, "rev-vdW-DF2": 1.12}, "agreement": "The slab's 4 methods with dispersion span 0.22 eV, or 16% of r²SCAN+rVV10's value."}, {"quantity": "reaction energy with all the products on the surface, from the layer and the gas apart", "eV": {"r²SCAN+rVV10": -2.06, "HSE06-D3(BJ)": -2.27, "optB88-vdW": -2.06, "rev-vdW-DF2": -1.88}, "agreement": "The slab's 4 methods with dispersion agree on the sign, and span 0.39 eV, or 19% of r²SCAN+rVV10's value."}, {"quantity": "reaction energy with its last product in the gas, from the layer and the gas apart", "eV": {"r²SCAN+rVV10": -0.86, "HSE06-D3(BJ)": -0.76, "optB88-vdW": -0.77, "rev-vdW-DF2": -0.87}, "agreement": "The slab's 4 methods with dispersion agree on the sign, and span 0.11 eV, or 13% of r²SCAN+rVV10's value."}], "states": [{"state": "the reaction's top", "energy_eV": -1.44, "lengths_Å": {"Mo109–S98": 2.35, "Cl110–Hf84": 3.44, "Mo109–Cl110": 2.39, "S98–Hf84": 3.43}, "height_of_its_Mo_above_the_undisturbed_layer's_highest_heavy_atom_Å": 0.5, "bonded_neighbours_Å": {"Hf84": "O81 2.01, O68 2.05, O54 2.08, O78 2.08, O83 2.10", "S98": "C97 1.84, Mo109 2.35", "Mo109": "Cl112 2.25, Cl114 2.27, Cl113 2.32, Cl110 2.39, Cl111 2.67, S98 2.35", "Cl110": "Mo109 2.39"}, "bader_charges_e": {"Hf84": 2.69, "S98": -0.38, "Mo109": 2.02, "Cl110": -0.54}, "moments_muB": {"cell": 1.0, "Mo109": 0.85}, "gap_eV": {"r²SCAN+rVV10": 0.69, "HSE06-D3(BJ)": 1.77}, "dipole_e_Å": -0.6}, {"state": "the products on the surface", "energy_eV": -2.06, "lengths_Å": {"Mo109–S98": 2.2, "Cl110–Hf84": 2.43, "Mo109–Cl110": 4.38, "S98–Hf84": 4.68}, "height_of_its_Mo_above_the_undisturbed_layer's_highest_heavy_atom_Å": 0.7, "bonded_neighbours_Å": {"Hf84": "O68 2.03, O81 2.06, O78 2.15, O83 2.16, O54 2.21, Cl110 2.43", "S98": "C97 1.84, Mo109 2.20", "Mo109": "S98 2.20, Cl113 2.24, Cl114 2.27, Cl112 2.28, Cl111 2.46", "Cl110": "Hf84 2.43"}, "bader_charges_e": {"Hf84": 2.68, "S98": -0.13, "Mo109": 1.9, "Cl110": -0.68}, "moments_muB": {"cell": 1.0, "Mo109": 0.8}, "gap_eV": {"r²SCAN+rVV10": 0.76, "HSE06-D3(BJ)": 1.81}, "dipole_e_Å": 0.15}, {"state": "the surface without what leaves", "energy_eV": -0.86, "lengths_Å": {"Cl110–Hf84": 2.39}, "bonded_neighbours_Å": {"Hf84": "O68 2.05, O81 2.05, O83 2.17, O78 2.20, O54 2.22, Cl110 2.39", "Cl110": "Hf84 2.39"}, "bader_charges_e": {"Hf84": 2.68, "Cl110": -0.68}, "gap_eV": {"r²SCAN+rVV10": 4.38, "HSE06-D3(BJ)": 5.48}, "dipole_e_Å": -0.42}]}], "rates": {"celsius": [250, 400, 550], "gas_pressure_Pa": 10, "log10_collisions_with_a_site_per_second": [4.1, 4.1, 4.0], "the_whole_molecule": {"vibrations": "estimated", "entropy_of_adsorption_J_per_mol_K_at_400_C_and_1_bar": -171, "desorption": {"log10_prefactor_per_second_at_400_C": 16.8, "arrhenius_activation_energy_eV_at_400_C": {"r²SCAN+rVV10": 2.63, "rev-vdW-DF2": 2.15, "optB88-vdW": 2.41, "HSE06-D3(BJ)": 2.79}, "log10_rate_constant_per_second": {"r²SCAN+rVV10": [-8.6, -2.9, 0.7], "rev-vdW-DF2": [-4.0, 0.7, 3.6], "optB88-vdW": [-6.4, -1.2, 2.0], "HSE06-D3(BJ)": [-10.1, -4.1, -0.3], "spread": [6.1, 4.8, 3.9]}}, "log10_share_of_sites_taken_if_it_did_not_react": {"r²SCAN+rVV10": [0.0, 0.0, 0.0], "rev-vdW-DF2": [0.0, 0.0, -0.1], "optB88-vdW": [0.0, 0.0, 0.0], "HSE06-D3(BJ)": [0.0, 0.0, 0.0], "spread": [0.0, 0.0, 0.1]}}, "reactions": [{"equation": "MoCl₅ → MoCl₄* + Cl*"}, {"equation": "[C₄H₉S]* + MoCl₅ → Cl* + [C₄H₉S]MoCl₄, where the inhibitor's group is in square brackets", "vibrations": "estimated", "over_its_transition_state_from_the_bound_molecule": {"log10_prefactor_per_second_at_400_C": 13.2, "arrhenius_activation_energy_eV_at_400_C": {"r²SCAN+rVV10": 1.39, "rev-vdW-DF2": 1.18, "optB88-vdW": 1.21, "HSE06-D3(BJ)": 1.37}, "log10_rate_constant_per_second": {"r²SCAN+rVV10": [-0.2, 2.8, 4.7], "rev-vdW-DF2": [1.9, 4.4, 6.0], "optB88-vdW": [1.6, 4.2, 5.8], "HSE06-D3(BJ)": [0.0, 3.0, 4.8], "spread": [2.1, 1.6, 1.3]}}, "log10_reverse_rate_constant_per_second": {"r²SCAN+rVV10": [6.7, 8.1, 9.1], "rev-vdW-DF2": [6.0, 7.6, 8.6], "optB88-vdW": [6.3, 7.8, 8.8], "HSE06-D3(BJ)": [6.5, 8.0, 8.9], "spread": [0.7, 0.5, 0.5]}, "desorption_of_its_by_product": {"log10_prefactor_per_second_at_400_C": 18.6, "arrhenius_activation_energy_eV_at_400_C": {"r²SCAN+rVV10": 1.06, "rev-vdW-DF2": 0.86, "optB88-vdW": 1.15, "HSE06-D3(BJ)": 1.36}, "log10_rate_constant_per_second": {"r²SCAN+rVV10": [8.4, 10.7, 12.1], "rev-vdW-DF2": [10.3, 12.2, "at once"], "optB88-vdW": [7.5, 10.0, 11.5], "HSE06-D3(BJ)": [5.4, 8.4, 10.2], "spread": [4.9, 3.8, null]}}, "log10_chance_that_a_colliding_molecule_reacts_before_it_leaves": {"r²SCAN+rVV10": [0.0, 0.0, 0.0], "rev-vdW-DF2": [0.0, 0.0, 0.0], "optB88-vdW": [0.0, 0.0, 0.0], "HSE06-D3(BJ)": [0.0, 0.0, 0.0], "spread": [0.0, 0.0, 0.0]}, "log10_rate_per_site_per_second_if_it_were_the_only_reaction": {"r²SCAN+rVV10": [-0.2, 2.8, 4.0], "rev-vdW-DF2": [1.9, 3.9, 4.0], "optB88-vdW": [1.6, 3.8, 4.0], "HSE06-D3(BJ)": [-1.0, 2.8, 4.0], "spread": [2.9, 1.1, 0.0]}}]}, "notes_on_the_results": {"doubts": ["D3's coefficients for Mo switch near these structures, by a step of about 0.10 eV for each such atom, so HSE06-D3(BJ)'s values are less sure."]}}, "run_times": ["annealing of the layer with the learned potential PET-MAD and D3(BJ) (108 atoms): 335 s on 16 vCPUs (AMD EPYC).", "search for the precursor's poses on the layer with the learned potential PET-MAD and D3(BJ) (114 atoms): 782 s on 16 vCPUs (AMD EPYC).", "search for the precursor's reaction in the layer with the learned potential PET-MAD and D3(BJ), 2 runs (114 atoms): 1,690 to 2,330 s each on 16 vCPUs (AMD EPYC, Intel Xeon).", "r²SCAN+rVV10 relaxation of a molecule in the DFT code, with the learned potential PET-MAD choosing the steps (6 atoms): 104 s on 8 vCPUs (AMD EPYC).", "r²SCAN+rVV10 single point of a molecule in the DFT code, with a search for lower electronic states (6 atoms): 59 s on 8 vCPUs (AMD EPYC).", "r²SCAN+rVV10 relaxation, with the learned potential PET-MAD choosing the steps, 7 runs (95 to 114 atoms): 46 to 756 s each on 16 vCPUs (AMD EPYC, Intel Xeon).", "anneals by molecular dynamics, and relaxations with a learned potential, and not DFT, 4 runs (114 atoms): 128 to 149 s each on one shared H100.", "r²SCAN+rVV10 single point, with a search for lower electronic states, 7 runs (95 to 114 atoms): 112 to 598 s each on 16 vCPUs (AMD EPYC, Intel Xeon).", "r²SCAN+rVV10 search for a saddle in the DFT code, with the learned potential PET-MAD choosing the steps, 3 runs (114 atoms): 478 to 1,630 s each on 16 vCPUs (AMD EPYC, Intel Xeon).", "r²SCAN+rVV10 relaxation of a molecule in the DFT code, with the learned potential PET-MAD choosing the steps (19 atoms): 381 s on 16 vCPUs (Intel Xeon).", "r²SCAN+rVV10 single point of a molecule in the DFT code, with a search for lower electronic states (19 atoms): 162 s on 16 vCPUs (Intel Xeon).", "rev-vdW-DF2 single point, with a search for lower electronic states (108 atoms): 157 s on 16 vCPUs (Intel Xeon).", "optB88-vdW single point, with a search for lower electronic states (108 atoms): 113 s on 16 vCPUs (Intel Xeon).", "HSE06-D3(BJ) single point, with a search for lower electronic states (108 atoms): 815 s on 16 vCPUs (Intel Xeon).", "rev-vdW-DF2 single point of a molecule in the DFT code, with a search for lower electronic states (6 atoms): 35 s on 8 vCPUs (AMD EPYC).", "optB88-vdW single point of a molecule in the DFT code, with a search for lower electronic states (6 atoms): 36 s on 8 vCPUs (AMD EPYC).", "HSE06-D3(BJ) single point of a molecule in the DFT code, with a search for lower electronic states (6 atoms): 16 s on one H200.", "rev-vdW-DF2 single point of a molecule in the DFT code, with a search for lower electronic states (19 atoms): 91 s on 16 vCPUs (Intel Xeon).", "optB88-vdW single point of a molecule in the DFT code, with a search for lower electronic states (19 atoms): 123 s on 16 vCPUs (AMD EPYC).", "HSE06-D3(BJ) single point of a molecule in the DFT code, with a search for lower electronic states (19 atoms): 89 s on 16 vCPUs (AMD EPYC).", "rev-vdW-DF2 single points on 6 structures in the DFT code, with a search for lower electronic states (114 atoms): 559 s on 16 vCPUs (AMD EPYC).", "optB88-vdW single points on 6 structures in the DFT code, with a search for lower electronic states (114 atoms): 1,830 s on 16 vCPUs (Intel Xeon).", "HSE06-D3(BJ) single points on 6 structures in the DFT code, with a search for lower electronic states (114 atoms): 4,710 s on 16 vCPUs (AMD EPYC)."]}